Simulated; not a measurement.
{"property": "XPS core-level shifts at a defect", "host": "monoclinic HfO₂", "formula": "HfO2", "space_group": "P2_1/c", "defect": "C on a site of O next to Si on a site of Hf", "symbol": "C_O–Si_Hf(-2)", "charge": -2, "series": ["Core-level shifts of Si in monoclinic HfO₂", "Core-level shifts of C in monoclinic HfO₂", "Core-level shifts of the host's atoms around a guest on a site of O next to Si on a site of Hf in monoclinic HfO₂"], "method": "Every value is calculated by DFT, and not measured, in the plane-wave PAW program VASP 6.6.1. The cell has 144 sites, on a lattice from r²SCAN in our DFT code, with one mean-value k-point, a cutoff of 410 eV and the PAW files C, Hf_sv_GW, O and Si_GW. The start is the lowest state of this charge in an earlier search of many sites, shapes and spins, in r²SCAN and HSE06. Its relaxation is in the meta-GGA r²SCAN, as a closed shell. That state's bonds, charges and core levels are used to choose at most three atoms, within 5.5 Å of the defect. On that structure, r²SCAN, the screened hybrid HSE06 and the GGA PBEsol give each one's binding energy as the difference of two total energies (ΔSCF), without and with a whole core hole. Its electron leaves the cell, the valence electrons relax, and the atoms and the other core electrons are held. The hole has no spin, and there is no spin–orbit coupling. Such an energy holds a constant of the PAW file, so only its shift is given, from a reference in the same supercell. Our own code aligns each cell with the perfect one by its far atoms' core levels, and takes out the potential of a charged defect's images, as Kumagai and Oba's point charges (Phys. Rev. B 89, 195205) in the crystal's calculated static permittivity. Bader charges are from critic2, with the smooth valence density summed in the whole density's basins, so they can differ from all-electron ones. The warm-ups start from neutral atoms' density, which in a charged cell draws a harmless warning from VASP's mixer (BRMIX).", "definitions": "A positive shift is to a higher binding energy. It's that between two peaks of one sample, with one Fermi level, in the limit of few defects. A defect that moves the Fermi level also moves all the peaks together, which isn't counted. A charged defect's own potential is counted, with no screening by free carriers or by a nearby defect of the other sign. The initial-state part is from the Kohn–Sham core level in the ground state, and the screening part is the rest, which is negative where the electrons screen the hole better than at the reference. The final state is the one that an SCF with a closed shell reached, and there are no satellites, widths or intensities. Few atoms lie beside a dilute defect, so a shift doesn't show that its peak could be seen. A small v is a vacancy.", "lab_check": "This method missed its lab check, whose mark was a mean miss of 25%. On 36 shifts of a host's atom with one or two known bonds changed, r²SCAN's mean miss was 0.63 eV, or 56% of the measured shifts' mean size (59% in HSE06 and 52% in PBEsol). Of the 34 that were measured at 0.3 eV or more, it gave 33 the right sign and 1 almost no shift, but it gave the smaller shift of Si–H in silicon the wrong sign. All are lines of O, C, Si, Ge or As, so no metal's line was checked, and none was measured at a lone defect in a bulk crystal. They are of the same bond at a surface, at an interface or in a film, where its strain, screening and charge differ. Our shift was too large in 13 of the 14 where our defect was charged (mostly O–H), and too small in 15 of the 22 where it was neutral. On 6 shifts between two forms of a guest, mostly in heavily doped or implanted samples, r²SCAN's mean miss was 2.55 eV (89%), with every sign right. Most of that miss is from two shifts in SiO₂ between forms of opposite charge, which it made about 2.5 times too large.", "known_error": "In our tests in r²SCAN, a cell about twice as large moved 35 shifts at 16 charged defects by a mean 0.02 eV (1.5% of their mean size) and at most 0.08, and 12 shifts at 6 neutral ones by a mean 0.04 eV (6%) and at most 0.15, at a deep defect in silicon. A cutoff of 600 eV with harder PAW files for the light elements moved 20 shifts by a mean 0.01 eV (0.7%). Like atoms' core levels in the perfect cells differ by up to 0.04 eV, and mostly by under 0.01, so a shift of under 0.1 eV means little. Searching 61 defects again, with three times the random moves, found a lower state at 7 of their 183 stable charges (4%).", "notes": ["In our tests on a few gas molecules, the frozen core of this PAW file for Si made Si 2p shifts about 10% larger than all-electron ΔSCF's in PySCF with bonds to F or Cl, and about 20% with bonds to O.", "In our tests on a few gas molecules, this PAW file for Hf, with its frozen core, made Hf 4f shifts from the HfO₂ molecule's line about 0.3 eV (19%) larger than all-electron ΔSCF's in PySCF."], "lines": [{"line": "Si 2p", "atom": "Si1", "which": "the defect's own Si", "neighbours_in_r²SCAN": "3 O at 1.67 to 1.80 Å and 1 C at 1.84 Å", "Bader_charge_in_r²SCAN_e": 2.95, "against": "the line of Si_Hf(0) in the same crystal", "shift_eV": {"r²SCAN": -1.74, "HSE06": -1.74, "PBEsol": -1.6}, "agreement_between_methods": "The three methods agree on the sign. They span 0.14 eV, or 8% of their mean size.", "parts_in_r²SCAN_eV": {"initial_state": -1.33, "screening": -0.41}, "alignment_and_images_included_in_r²SCAN_eV": -0.36, "reference_sites_in_r²SCAN": [{"neighbours": "4 O at 1.64 to 1.73 Å", "Bader_charge_e": 3.15}]}, {"line": "C 1s", "atom": "C2", "which": "the defect's own C", "neighbours_in_r²SCAN": "1 Si at 1.84 Å and 3 Hf at 2.24 to 2.30 Å", "Bader_charge_in_r²SCAN_e": -2.1, "against": "the line of C_i(+4) in the same crystal", "shift_eV": {"r²SCAN": -11.63, "HSE06": -11.73, "PBEsol": -10.93}, "agreement_between_methods": "The three methods agree on the sign. They span 0.80 eV, or 7% of their mean size.", "parts_in_r²SCAN_eV": {"initial_state": -10.14, "screening": -1.49}, "alignment_and_images_included_in_r²SCAN_eV": -1.19, "reference_sites_in_r²SCAN": [{"neighbours": "4 O at 1.39 to 1.43 Å and 4 Hf at 2.61 to 2.81 Å", "Bader_charge_e": 2.1}]}, {"line": "Hf 4f", "atom": "Hf7", "which": "the Hf whose bonds the defect changes most, or one of several such, which is on or near a site of its own, 2.3 Å from the nearest part of the defect", "neighbours_in_r²SCAN": "6 O at 2.05 to 2.27 Å and 1 C at 2.27 Å", "Bader_charge_in_r²SCAN_e": 2.53, "against": "the line of Hf in the perfect crystal", "shift_eV": {"r²SCAN": -1.27, "HSE06": -1.3, "PBEsol": -1.17}, "agreement_between_methods": "The three methods agree on the sign. They span 0.13 eV, or 10% of their mean size.", "parts_in_r²SCAN_eV": {"initial_state": -1.01, "screening": -0.26}, "alignment_and_images_included_in_r²SCAN_eV": -0.4, "reference_sites_in_r²SCAN": [{"neighbours": "7 O at 2.04 to 2.25 Å", "Bader_charge_e": 2.65}]}], "structure_in_r²SCAN": {"shape": "One Si lies 0.57 Å from a 7-fold site of Hf, with 3 O at 1.67 to 1.80 Å and 1 C at 1.84 Å. One C lies 0.38 Å from a 4-fold site of O, with 1 Si at 1.84 Å, 3 Hf at 2.24 to 2.30 Å and 5 O at 2.73 to 2.86 Å. Those two atoms are 1.84 Å apart. The site of O that holds C is of kind 1 of 2, which has 4 Hf at 2.14 to 2.25 Å in the perfect crystal.", "largest_force_eV_per_Å": 0.02, "triplet_above_the_closed_shell_at_this_structure_and_k_point_eV": 2.88, "nearest_and_most_shifted_atoms": {"columns": "atom, x, y and z (Å from the defect's middle), Bader charge (e), and initial-state shift (eV; C 1s, Hf 4f, O 1s and Si 2p) from its own site in the perfect crystal, or for one of the defect's own atoms from its reference", "rows": ["Si1 0.514 0.530 0.547 +2.95 -1.33", "C2 -0.514 -0.530 -0.547 -2.10 -10.14", "O3 1.874 -0.375 0.893 -1.47 +0.10", "O4 1.122 1.978 -0.094 -1.49 +0.05", "O5 0.603 1.159 2.228 -1.45 +0.08", "Hf6 -2.144 -1.807 0.299 +2.52 -1.01", "Hf7 -1.754 0.276 -2.267 +2.53 -1.01", "Hf8 0.368 -2.223 -1.825 +2.54 -0.66", "O9 -1.346 1.992 -1.159 -1.30 -1.17", "O10 -1.285 -1.016 2.065 -1.29 -1.01", "O11 -2.957 -1.258 -1.629 -1.30 -0.48", "O12 -0.236 -0.890 -3.368 -1.36 -0.44", "O13 -1.815 1.884 1.774 -1.31 -1.08", "O14 -1.138 -3.473 -0.929 -1.36 -0.44", "Hf15 2.446 0.208 2.866 +2.63 -0.03", "O16 2.209 -1.321 -1.667 -1.29 -0.36", "Hf17 -2.230 3.210 0.261 +2.64 -0.70", "Hf18 -2.679 0.244 2.858 +2.65 -0.64"]}, "references": {"C_i(+4)": "One C lies between the sites, with 4 O at 1.39 to 1.43 Å and 4 Hf at 2.61 to 2.81 Å. Of the host's other atoms, these have drawn apart: Hf–O from 2.14 to 2.90 Å, O–Hf from 2.16 to 2.97 Å and Hf–O from 2.14 to 2.81 Å.", "Si_Hf(0)": "One Si lies 0.52 Å from a 7-fold site of Hf, with 4 O at 1.64 to 1.73 Å."}, "primitive_cell_Å": ["5.1136 0.0000 -0.0068", "0.0000 5.1816 0.0000", "-0.8647 0.0000 5.2237"], "supercell_matrix": [[-1, 2, -1], [1, 2, 1], [2, -1, -1]], "nearest_image_Å": 12.4}, "run_times": ["r²SCAN relaxation in VASP, with core levels and a triplet's single point, 3 runs (144 to 145 atoms): 533 to 730 s each on 16 vCPUs (AMD EPYC, Intel Xeon).", "r²SCAN relaxation of the perfect cell in VASP, with core levels and Bader charges (144 atoms): 341 s on 16 vCPUs (AMD EPYC).", "r²SCAN single point in VASP, and its Bader charges in critic2, 4 runs (144 to 145 atoms): 196 to 274 s each on 16 vCPUs (AMD EPYC, Intel Xeon).", "r²SCAN single points without a core hole and with each, in VASP, from a semilocal warm-up, 5 runs (144 to 145 atoms): 379 to 891 s each on 16 vCPUs (AMD EPYC, Intel Xeon).", "HSE06 single point without a core hole, in VASP, from a semilocal warm-up, 4 runs (144 to 145 atoms): 1,096 to 2,164 s each on 16 vCPUs (AMD EPYC, Intel Xeon).", "HSE06 single point with a core hole, in VASP, from a semilocal warm-up, 8 runs (144 to 145 atoms): 1,254 to 2,163 s each on 16 vCPUs (AMD EPYC, Intel Xeon).", "PBEsol single points without a core hole and with each, in VASP, from a semilocal warm-up, 5 runs (144 to 145 atoms): 199 to 549 s each on 16 vCPUs (AMD EPYC, Intel Xeon).", "PBEsol single point without a core hole, in VASP, from a semilocal warm-up (144 atoms): 222 s on 16 vCPUs (AMD EPYC)."]}